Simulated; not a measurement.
{"material": "amorphous Al₅₀Hf₅₀ oxynitride with 18% N", "nominal_atomic_percent": {"Al": 19.19, "Hf": 19.19, "N": 11.09, "O": 50.53}, "how_its_cells_were_made": "The learned potential PET-MAD-S 1.6 cooled 6 melts of about 99 atoms (starting temperature 3900 to 4400 K) at 86 to 97 K/ps, with its pressure corrected to DFT's, to 45% of their starting temperature, and then to 300 K in a few ps. VASP, in r²SCAN+rVV10 without spin, then relaxed each glass's atoms and volume at 0 K. Springs kept the hot anions from pairing. So fast a quench leaves more disorder than a real glass has, and the composition may really crystallise or unmix.", "cell": "Number 6 of 6. One cell's values scatter about the glass's.", "atoms_in_the_cell": {"Al": 19, "Hf": 19, "N": 11, "O": 50}, "structure": {"method": "A learned potential's quench, last relaxed in r²SCAN+rVV10 by our DFT code.", "cubic_cell_side_angstrom": 10.569, "positions_angstrom": {"Al": [[9.01, 9.79, 1.77], [1.25, 4.65, 5.82], [9.83, 5.55, 9.77], [3.84, 5.26, 4.27], [8.91, 4.21, 4.05], [0.92, 6.88, 7.81], [7.57, 0.72, 7.08], [4.16, 8.76, 4.05], [2.03, 9.36, 8.3], [5.32, 6.96, 0.29], [9.84, 1.62, 4.08], [4.94, 0.97, 5.07], [5.42, 8.98, 8.64], [5.99, 4.72, 2.27], [6.58, 5.31, 5.01], [8.85, 8.68, 9.16], [6.72, 7.65, 2.83], [5.88, 3.61, 6.73], [9.02, 6.74, 4.98]], "Hf": [[1.43, 10.36, 2.57], [3.65, 6.52, 6.69], [2.24, 5.78, 0.89], [6.74, 8.5, 6.12], [7.34, 6.11, 8.35], [5.03, 10.19, 1.1], [10.46, 3.16, 1.02], [9.91, 9.35, 6.4], [9.26, 3.68, 7.12], [4.63, 1.23, 8.0], [7.54, 2.23, 2.07], [2.4, 0.95, 10.48], [1.75, 3.64, 8.49], [1.56, 7.6, 4.25], [9.71, 1.03, 9.5], [4.67, 3.3, 10.23], [1.56, 1.2, 5.79], [9.86, 6.91, 1.71], [2.82, 2.87, 2.94]], "N": [[0.84, 2.98, 6.64], [7.02, 7.1, 4.57], [7.08, 4.14, 3.59], [3.62, 7.06, 4.66], [2.42, 9.38, 4.03], [1.29, 1.64, 3.75], [7.4, 4.75, 6.61], [0.2, 2.87, 9.57], [4.92, 4.91, 5.71], [5.31, 3.11, 8.36], [3.03, 10.25, 1.35]], "O": [[0.27, 5.32, 8.25], [8.94, 0.59, 2.88], [1.03, 10.5, 9.31], [8.77, 7.02, 9.88], [4.23, 4.67, 2.66], [5.29, 8.72, 2.65], [9.21, 5.95, 3.33], [9.96, 5.08, 5.45], [0.71, 1.19, 1.06], [8.53, 7.41, 6.59], [3.28, 2.49, 1.02], [2.48, 7.6, 8.17], [5.55, 8.68, 10.39], [0.67, 6.54, 10.53], [8.55, 4.66, 8.89], [2.64, 4.85, 7.13], [8.66, 2.02, 0.46], [7.93, 10.05, 5.82], [6.17, 10.44, 7.88], [3.58, 1.15, 6.23], [10.46, 8.24, 8.16], [3.01, 4.58, 9.96], [2.3, 4.39, 4.4], [5.76, 5.9, 9.52], [6.28, 6.36, 1.68], [8.96, 10.21, 8.08], [3.72, 9.89, 8.65], [1.37, 9.89, 6.75], [6.18, 3.49, 1.02], [5.24, 9.75, 5.1], [3.71, 6.98, 0.84], [8.51, 1.98, 7.92], [7.19, 8.26, 8.4], [4.34, 1.84, 3.7], [1.48, 4.07, 1.79], [10.25, 0.47, 5.38], [8.96, 2.75, 5.2], [5.13, 7.79, 7.27], [6.15, 1.78, 6.18], [10.19, 8.1, 4.78], [1.2, 6.67, 2.54], [9.53, 4.98, 0.87], [2.88, 2.03, 8.78], [1.39, 6.58, 6.07], [0.03, 8.99, 2.03], [9.46, 3.02, 2.84], [8.96, 9.88, 10.55], [6.45, 0.65, 1.99], [4.84, 1.11, 10.18], [8.19, 8.25, 2.08]]}}, "density": {"method": "The volume that VASP's r²SCAN+rVV10 gave after the learned potential's quench.", "known_error": "It was 4% from the measured density (root mean square) in 45 oxide glasses and dense films.", "g_per_cm3": 6.83}, "thermal_conductivity": {"method": "Calculated by the harmonic theory of Allen and Feldman, in r²SCAN+rVV10 without spin, by our plane-wave PAW DFT code. That relaxed the cell's atoms again at its volume, to 0.003 eV/Å, and found its force constants by perturbation theory, at 500 eV and Γ. They were interpolated to 4×4×4 wavevectors, with the long-ranged forces of the Born charges. A mode's diffusivity sums its couplings to the others by the heat flux, and we gave that sum's delta function a Gaussian's standard deviation of 1.3 meV, which is four spacings of the lower half of the modes. The modes have Bose–Einstein statistics, and the structure is frozen at every temperature. Anharmonicity, the long free paths of sound waves, any electrons' heat and a film's interfaces are left out.", "known_error": "It usually reads low, and it failed its check on films. For about 55 bulk oxide glasses at room temperature, it gave a median 0.8 of the measured value, and 0.65 to 1.1 for eight in ten. About a quarter of those were measured as diffusivities, which we multiplied by our own heat capacities. For 19 oxide and nitride films the median was 0.8 too, but that range was 0.5 to 1.6, and it predicted the changes between one laboratory's films no better than assuming none. In–Zn and In–Ga–Zn oxides read 0.45 to 0.75, and no oxide of Hf or Zr could be checked. Other temperatures are nearly unchecked, and the cold values can be much lower still, as Si₃N₄'s was at 100 K.", "at_300_k_w_per_m_k": 0.805, "along_x_y_and_z_at_300_k_w_per_m_k": [0.801, 0.816, 0.8], "by_temperature_w_per_m_k": {"100 K": 0.347, "150 K": 0.505, "200 K": 0.633, "250 K": 0.731, "300 K": 0.805, "400 K": 0.902, "500 K": 0.958, "600 K": 0.992}}, "dielectric_response": {"method": "Perturbation theory in r²SCAN+rVV10 by our DFT code, on a shifted 2×2×2 mesh, with the ions' part from the harmonic modes at Γ. One soft mode can dominate that part in a cell.", "known_error": "These weren't themselves checked against measurements. In 356 oxide cells both constants were a median 2% above those of a method in VASP, whose static constant erred by about 25% against measured oxides. That one was 1.6 to 1.8 times too high for five of nine films with much La or Zr, and only 0.4 to 0.6 of the four highest measured constants, those of Nb₂O₅, SrTa₂O₆, LaLuO₃ and a bismuth borate.", "electronic_dielectric_constant": 4.06, "static_dielectric_constant": 14.9, "mean_born_charges_e": {"Al": 2.88, "Hf": 4.66, "N": -2.75, "O": -2.26}}, "run_times": ["r²SCAN+rVV10 relaxation, perturbation theory with a field and Allen–Feldman sums in our DFT code (99 atoms): 569 s on 16 vCPUs (AMD EPYC)."]}